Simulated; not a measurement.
{"formula": "Pt2CuZn5", "space_group": "I4/mmm", "property": "relaxed structure and formation energy", "method": {"name": "r²SCAN", "program": "our DFT code", "known_error": "On alloys and other crystals with few anions or none in our tests, it missed measured formation enthalpies by 0.05 eV per atom and volumes by 1.5% on average. Its competing phases and elements may have used any of our builds. Put on one zero, their energies agreed within 0.13 meV per atom in nine of ten, but about one magnetic run in fifty ended in another state."}, "notes": ["A learned potential took the relaxation's first steps, and DFT finished it. No distortion of lower symmetry was looked for, except any that an order of spins or orbitals brings, so the crystal may be unstable against one.", "The values with spin–orbit coupling rest on a further run, with no atom moved. All the others leave it out. In our tests on six compounds, our DFT code and VASP differed by 0.01 eV per atom on average in the coupling's effect on the formation energy.", "The hull is built from a list of measured and predicted phases of these elements, in the same method. Most of those were relaxed by a learned potential and then loosely by DFT, which in a few left the potential's cell as it was.", "In our tests the cohesive energies of 22 transition metals missed by 0.4 eV per atom on average, and a compound carries its elements' errors in proportion.", "The states at the Fermi level are averaged over about 0.1 eV.", "A label such as Zn1 counts that element's sites, in the structure's order.", "The formation energy is relative to fcc Pt, fcc Cu and hcp Zn.", "Our list of phases has no other structure of this formula, so none was compared."], "caution": "Some of these results are doubtful; see the notes after them.", "structure": {"cell": {"a": 4.453, "c": 11.119}, "sites": [["Pt", "4e", 0, 0, 0.2511], ["Cu", "2a", 0, 0, 0], ["Zn", "2b", 0, 0, 0.5], ["Zn", "8g", 0, 0.5, 0.1228]], "relaxed_in": "r²SCAN", "before_relaxation": {"source": "a calculated one from the Alexandria database", "space_group": "I4/mmm", "cell": {"a": 4.543, "c": 11.172}, "sites": [["Pt", "4e", 0, 0, 0.2507], ["Cu", "2a", 0, 0, 0], ["Zn", "2b", 0, 0, 0.5], ["Zn", "8g", 0, 0.5, 0.1242]]}}, "values": {"formation_energy_eV_per_atom": -0.319, "energy_above_hull_meV_per_atom": 101, "cohesive_energy_eV_per_atom": 3.15, "band_gap_eV": 0.0, "states_at_fermi_level_per_eV_per_atom": 0.3, "unenhanced_sommerfeld_coefficient_mJ_per_K2_per_mol_of_atoms": 0.72, "density_g_per_cm3": 11.76, "volume_Å3_per_atom": 13.78, "magnetic_order": "none", "formation_energy_with_spin_orbit_eV_per_atom": -0.299, "band_gap_with_spin_orbit_eV": 0.0, "states_at_fermi_level_with_spin_orbit_per_eV_per_atom": 0.32, "dimensions_of_bonding": 3, "is_polar": false, "nearest_neighbours_Å": {"Cu–Zn": 2.61, "Zn–Zn": 2.61, "Pt–Zn": 2.63}, "neighbours": {"Pt": "9 Zn (4 at 2.63, 4 at 2.64 and 1 at 2.77 Å) and 1 Cu at 2.79 Å", "Cu": "8 Zn at 2.61 Å and 2 Pt at 2.79 Å", "Zn1": "8 Zn at 2.61 Å and 2 Pt at 2.77 Å", "Zn2": "2 Cu at 2.61 Å, 4 Zn (2 at 2.61, 1 at 2.73 and 1 at 2.83 Å) and 4 Pt (2 at 2.63 and 2 at 2.64 Å)"}, "shortest_distances_of_other_pairs_Å": {"Pt–Pt": 3.15}, "lowest_mixture_of_other_formulas": [{"formula": "PtZn3", "space_group": "I4/mmm", "share_of_atoms": 0.5, "formation_energy_eV_per_atom": -0.441, "structure_is_from": "the Materials Project"}, {"formula": "PtCuZn2", "space_group": "I4/mmm", "share_of_atoms": 0.5, "formation_energy_eV_per_atom": -0.401, "structure_is_from": "Alexandria"}], "energy_above_that_mixture_meV_per_atom": 101}, "notes_on_the_results": {"notes": ["In a separate calculation of its elastic constants at 0 K, a strain lowered the structure's energy, so it came out mechanically unstable. These values are for it undistorted.", "No lower state came from starting with parallel spins."]}, "run_times": {"relaxation_and_ground_state": ["The learned potential PET-MAD, first guess at the structure, which DFT may not use (8 atoms): 13 s on 4 vCPUs (AMD EPYC).", "Our DFT code, r²SCAN single point, 5 runs (8 atoms): from 8 s (75 k-points, spin-polarised) to 17 s (288 k-points, spin-polarised, light settings) on 4 vCPUs (Intel Xeon), summing to 62 s.", "Our DFT code, r²SCAN relaxation (8 atoms, 400 k-points, 4 steps): 15 s on 4 vCPUs (Intel Xeon).", "Our DFT code, r²SCAN relaxation (8 atoms, 864 k-points, 5 steps): 18 s on 16 vCPUs (Intel Xeon).", "Our DFT code, r²SCAN single point with band energies (8 atoms, 400 k-points, bands at 184 k-points): 25 s on 4 vCPUs (Intel Xeon).", "Our DFT code, r²SCAN single point with density of states (8 atoms, 243 k-points, 1,944-point k-mesh for the density of states): 18 s on 4 vCPUs (Intel Xeon).", "Our DFT code, r²SCAN+SOC single point with density of states (8 atoms, 243 k-points, 1,944-point k-mesh for the density of states): 16 s on 16 vCPUs (AMD EPYC).", "Together these used 18 vCPU-minutes."]}}